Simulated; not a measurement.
{"fragment": "CH3N", "formula": "CH3N", "face": "NiAl(110)", "about": "Part of a network of reactions for the thermal atomic layer deposition of NiAl on itself. The slab was cut from the crystal at rev-vdW-DF2's lattice (a = 2.881 Å), and is 6.2 Å thick, with its lowest 50% of atoms held and Al and Ni outermost. In rev-vdW-DF2 it had the lowest surface energy of 8 endings of 5 low-index faces that aren't polar, each in its smallest cell, at chemical potentials midway between those of the film's equilibria with its two neighbouring solids. In rev-vdW-DF2's tests of this slab with Cl, CO and an adatom, a finer k-mesh than the energies' moved an energy of adsorption by up to 0.02 eV (1.2%), a wider cell (where the site was the same) by 0.01 eV (1.1%), and more held layers by 0.04 eV (2.9%), where the percentages are of those energies' mean size.", "method": "Plane-wave PAW DFT. rev-vdW-DF2 made the structures and vibrations, from starts that learned potentials proposed, and r²SCAN+rVV10, optB88-vdW and RPBE are single points on those structures. optB88-vdW is close kin to rev-vdW-DF2, so their agreement shows little, and RPBE has no dispersion, so it binds large fragments too weakly. A star marks what is adsorbed. Each fragment is alone in its cell on a clean face, where a film that grows is crowded and rough. Energies are electronic, with no zero-point energy unless they say so. The slab is Al32Ni32, with its lowest 32 atoms held, in a cell of 0.94 nm² by 22.5 Å, with a dipole correction. Its k-mesh is 2×2 shifted for structures and 3×3 for energies, which are extrapolated from a Gaussian smearing of 0.2 eV. Each energy had a search for lower electronic states. rev-vdW-DF2's also tested for a magnet, and the other methods have spin only where it found one. Free molecules and solids were relaxed in rev-vdW-DF2 too, in cells and meshes of their own, and each method has one cutoff for them and the slab. Atoms count as bonded within 1.22 times the sum of their covalent radii plus 0.1 Å, and hollows of different stacking aren't told apart. Wavenumbers are with the slab held still, so by the reduced mass the stretch of a bond to one of its atoms is too low, by up to about half where that atom is much the lighter.", "search": "The learned potential PET-MAD relaxed 40 starts, which were made by docking it at random sites. It then tried 16 changes to the lowest. Another learned potential relaxed 96 more starts. DFT relaxed 4 of the proposed structures.", "known_errors": ["Against 9 binding energies of H, O and small molecules on Ru, Rh and Ir, derived from measurements, the mean absolute error was 0.33 eV (29% of the mean size) in rev-vdW-DF2, 0.49 (43%) in r²SCAN+rVV10, 0.33 (29%) in optB88-vdW and 0.29 (25%) in RPBE. In rev-vdW-DF2, all of them were too strong. RPBE's error is mostly that of NH₃ and two alkanes, which it binds too weakly or not at all. In rev-vdW-DF2, 7 differences between them of over 0.2 eV (0.61 on average) were 25% off, and 100% had the right sign. So rev-vdW-DF2 missed our pass mark (0.2 eV and 25%, with differences under 50% off and 85% right in sign). Trends between faces are barely tested. No measured case had a halogen, a precursor or a large ligand, or was on Mo or a compound.", "A random 75 early fragments were searched again, about three times as hard and from another seed. In rev-vdW-DF2 that found a state over 0.1 eV lower (3% of a mean formation energy) in 6 of them, by at most 0.8 eV. The larger ones among them had had about 50 to 65 starts on PET-MAD, where later ones have 112."], "first_starts_that_became_something_else_on_PET-MAD": {"CN* + 3 H*": 1}, "formation_energy_eV": {"reaction": "CH4(g) + NH3(g) → CH3N* + 2 H2(g)", "rev-vdW-DF2": 0.54, "r²SCAN+rVV10": 0.63, "optB88-vdW": 0.41, "RPBE": 1.32, "range": "0.91 eV, 126% of their mean size (0.22 eV without RPBE)", "signs": "agree"}, "in_rev-vdW-DF2": {"bonded": "N to 2 Al and 1 Ni", "bonds_to_the_slab_Å": {"N5–Al(s)": [1.9, 1.9], "N5–Ni(s)": [1.99]}, "own_bonds_Å": {"C1–H2": 1.1, "C1–H3": 1.1, "C1–H4": 1.1, "C1–N5": 1.47}, "bader_charge_e": -1.32, "bader_charges_e": {"C1": 0.33, "H2": 0.0, "H3": 0.01, "H4": 0.0, "N5": -1.67}, "work_function_eV": {"clean": 4.89, "with_it": 4.54}, "d_band_centre_of_the_bonded_atoms_when_clean_eV": -1.53, "largest_move_of_a_slab_atom_Å": 0.15, "wavenumbers_cm-1": "132 149 170 353 363 473 1036 1086 1105 1388 1431 1444 2903 2964 2974", "poses_and_their_eV_above_it_on_the_structures_mesh": [["N to 2 Al and 1 Ni", 0.0], ["N to 2 Al and 2 Ni", 0.34], ["N to 1 Al and 2 Ni", 0.34]], "structure_Å": "C1 0.00 0.00 2.55; H2 -0.04 -1.06 2.85; H3 -0.78 0.55 3.10; H4 0.98 0.40 2.85; N5 -0.21 0.15 1.10; Al(s) 0.10 1.70 0.05; Al(s) -1.57 -0.66 0.05; Ni(s) 1.06 -0.75 -0.14"}, "run_times": ["a search for a fragment's poses with the learned potential PET-MAD (69 atoms): 169 s on 16 vCPUs (AMD EPYC).", "relaxations with a learned potential, and not DFT (69 atoms): 14 s on one shared H100.", "rev-vdW-DF2 relaxation of a slab, 5 runs (64 to 69 atoms): 23 to 108 s each on 16 vCPUs (AMD EPYC, Intel Xeon).", "rev-vdW-DF2 single point on a slab, with a search for lower electronic states, 3 runs (64 to 69 atoms): 11 to 231 s each on 16 vCPUs (AMD EPYC).", "r²SCAN+rVV10 single point on a slab, with a search for lower electronic states, 2 runs (64 to 69 atoms): 71 to 83 s each on 16 vCPUs (AMD EPYC).", "optB88-vdW single point on a slab, with a search for lower electronic states, 2 runs (64 to 69 atoms): 18 to 37 s each on 16 vCPUs (AMD EPYC).", "RPBE single point on a slab, with a search for lower electronic states, 2 runs (64 to 69 atoms): 17 to 29 s each on 16 vCPUs (AMD EPYC).", "rev-vdW-DF2 force constants of an adsorbate by finite differences in the DFT code (69 atoms): 316 s on 16 vCPUs (AMD EPYC)."]}